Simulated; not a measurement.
{"formula": "Bi3Te2S", "space_group": "P-3m1", "property": "dilute substitutional solute", "of": {"solute": "Si"}, "method": {"name": "r²SCAN+rVV10 supercell, relaxed in a fixed cell and corrected for its strain", "program": "dft", "known_error": "In pure non-magnetic metals, plain r²SCAN missed 22 measured heats of solution by 0.13 eV on average and up to 0.5, 32 changes of volume by 0.6 Å³ and up to 3.8, with transition metals' the worst, and 18 bindings with a vacancy by 0.07 eV and up to 0.2, and all three heats at saturation were 0.3 to 0.7 eV too high; no compound was checked."}, "notes": ["One atom of Si took the place of one of Bi or S or Te in a supercell of 84 atoms that repeats every 11.4 Å, and the atoms were relaxed in the fixed cell. Each of six unlike sites was calculated.", "An element's sites are numbered in the order in which the structure lists them.", "The values leave out spin–orbit coupling.", "The remaining notes are on the crystal's structure and ground state.", "The ground state's two gaps alone don't show whether spin–orbit coupling has inverted the bands."], "caution": "Some of these results are doubtful; see the notes after them.", "values": {"heat_of_solution_from_its_element_eV": null, "heat_of_solution_at_saturation_eV": null, "change_of_volume_Å3_per_solute_atom": null}, "structure": {"cell": {"a": 4.317, "c": 24.045}, "sites": [["Bi", "2c", 0, 0, 0.1038], ["Bi", "2d", "1/3", "2/3", 0.2764], ["Bi", "2d", "1/3", "2/3", 0.5354], ["Te", "2c", 0, 0, 0.3502], ["Te", "2d", "1/3", "2/3", 0.8092], ["S", "2d", "1/3", "2/3", 0.0529]], "relaxed_in": "r²SCAN+rVV10", "starting_structure": "a calculated one from the Materials Project"}, "ground_state": {"method": "r²SCAN+rVV10", "program": "dft", "energy_above_hull_meV_per_atom": 53, "magnetic_order": "none"}, "notes_on_the_results": {"notes": ["With the Si on Te2, a check fails. It seems to shift the Fermi level of so small a supercell, which can make its energy far too high. So the numbers below are only as calculated, and none counts as a value.", "Its heat of solution on Bi1 is 0.77 eV, counted from Si (space group Fd-3m). By these energies the host lies above a mixture of other phases, and so can't grow in equilibrium. The conditions that those would set stand in for its growth, with a chemical potential, counted from the element at 0 K, of 0.00 eV for Bi. The heat would be 0.85 eV on Bi2, 0.98 eV on S, 1.22 eV on Te1, 1.24 eV on Bi3 and 1.50 eV on Te2. At saturation the heat on Bi1 is 1.52 eV, with chemical potentials, counted from the elements at 0 K, of −0.75 eV for Si and 0.00 eV for Bi, in equilibrium with solid Bi₂S₃ from the Materials Project, solid Bi₄Te₃ from the Materials Project, solid Bi₂Te₂S from the Materials Project and solid SiS₂ from the Materials Project. The higher the heat at saturation, the less dissolves. The host lies 53 meV per atom above its competing phases of other formulas, and is taken as level with them for the chemical potentials, which is a convention: setting them by the host and some of those phases could move a heat by many times that much.", "With the Si on Bi1, relaxing moves the nearest atoms: 3 S by 0.46 Å inwards on average; 3 Te by 0.01 Å inwards. The Si ends 0.34 Å off the site, and as nearest neighbours has 3 S at 2.18 Å and 3 Te at 3.48 Å. By the cell's stress and the host's bulk modulus, each atom of Si would shrink the crystal by 2.9 Å³, or 9% of a mean atom's volume. The Si has a moment of 0.17 μB. A real solute's may fluctuate or be screened, which this calculation can't show, and its size and heat depend on it. The cell has a net moment of 0.98 μB, along the solute's.", "On Bi2 the Si would change the volume by −9.9 Å³, has next to no moment, and has 6 Te at 2.71 to 3.34 Å. On S it would change the volume by +7.2 Å³, has next to no moment, and has 1 S at 2.18 Å and 3 Bi at 2.81 to 2.94 Å. On Te1 it would change the volume by −12.7 Å³, has next to no moment, and has 3 Bi at 2.79 Å. On Bi3 it would change the volume by −10.8 Å³, has next to no moment, and has 3 Bi at 2.71 Å.", "No site between the atoms was calculated. Each cell was relaxed again after the Si had been pushed 0.3 Å off its place, so that no symmetry could hold it. That gained no more than 0.02 eV. A lower form may still have been missed. Zero-point motion and the entropy of vibrations are left out.", "Only the neutral solute was calculated. The host's bands only touch or overlap slightly, so the real crystal may have a gap, and a charged solute may then cost less.", "The remaining notes are on the crystal's structure and ground state.", "Another structure of this formula, one built by analogy with a form of Bi₃Te₂Se, in space group P-3m1 too but with its atoms arranged differently, lies 48 meV per atom below the crystal.", "The ground state's bands, in r²SCAN+rVV10, touch or overlap only slightly, and that functional can close a real gap."]}, "run_times": {"this_property": ["Choice of a supercell: 1 s on 16 vCPUs (AMD EPYC).", "r²SCAN+rVV10 single point (12 atoms, 168 k-points): 24 s on 16 vCPUs (AMD EPYC).", "r²SCAN+rVV10 single point, 14 runs: from 18 s (12 atoms, 168 k-points) to 7.5 min (84 atoms, 24 k-points, spin-polarised) on 16 vCPUs (AMD EPYC), summing to 37 min.", "r²SCAN+rVV10 relaxation in a fixed cell, 20 runs (84 atoms, 4 k-points): from 62 s (5 steps) to 3.4 min (spin-polarised, 7 steps) on 16 vCPUs (AMD EPYC), summing to 36 min.", "Together these used 19 vCPU-hours.", "Its runs, timed or not, include those on the perfect crystal, but not any shared ones behind its elements' energies and its competing phases."]}}